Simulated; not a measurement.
{"material": "amorphous SiO₂/largely crystalline HfO₂ with an oxide layer of 75% Th and 25% Mg", "family": "dipole layers between amorphous silica and largely crystalline hafnia", "design": {"dopant": "Th", "codopant": "Mg", "share": 25}, "added_cations_1e14_per_cm2": {"Mg": 1.81, "Th": 5.44}, "method": "Learned potentials made this structure. NEP89 quenched the two films, and PET-MAD relaxed them, and then, with every mass set to 25 u, melted the middle of the stack at 5000 K, held it at 3200 K for 4.5 ps, cooled it to 1400 K in 9 ps and then to 100 K, and relaxed it. r²SCAN at 500 eV (PAW, Γ point, dipole correction) then relaxed it for up to 12 steps, towards 0.12 eV/Å. Atoms tagged 0 stayed where the potentials put them, and those tagged 2 moved as one body. The undoped stacks' and crystalline oxides' values were calculated beforehand in the DFT code, with the same PAW files. A threshold shift is the vacuum step of a blank, which is the same stack with a layer of HfO₂, less this stack's.", "check_against_measurements": "This method missed its check: for six elements, differences between mean shifts were 0.32 V off, where 0.25 was allowed and predicting no change gives 0.44. That supports a large change's direction, and not its size. The other quantities are unchecked. No measured shift was compared for Th.", "limits": "There is no silicon channel, gate metal or fixed charge, and the layer was put at the interface by hand. The potentials have no explicit long-range electrostatics. PET-MAD's energies favour large dipoles more than r²SCAN's do, so it probably exaggerates differences between layers. The slab's free faces can set its gap. The melt's height is fixed by an assumed volume for each oxide, which the added thickness mostly repeats.", "note": "This is one small glass. Its step scatters from glass to glass by 0.6 to 1.2 V, depending on the layer, so only the mean of many is a prediction. A state's shares are as the DFT code divides it among the atoms, and another division would give other shares.", "zero_of_the_shifts": "The blank only adds HfO₂ to HfO₂, which should shift nothing, yet its vacuum step lies 0.26 ± 0.05 V from that of the stack with no layer, for an unknown cause. So the zero of these shifts is unsure by about that much, and those from the blank were mostly more negative than the measured ones.", "threshold_shift_of_all_cells_V": {"mean": -0.426, "standard_error": 0.066, "cells": 126, "mean_from_the_stack_with_no_layer": -0.151}, "r2SCAN": {"vacuum_step_hafnia_less_silica_eV": -1.682, "slab_gap_eV": 3.721, "highest_filled_state_shares": {"Si": 0.02, "O": 0.93, "Hf": 0.0, "Th": 0.05, "Mg": 0.0}, "lowest_empty_state_shares": {"Si": 0.0, "O": 0.4, "Hf": 0.56, "Th": 0.04, "Mg": 0.0}, "threshold_shift_V": -0.46, "largest_force_left_eV_per_angstrom": 0.113, "dopants": {"Mg": {"effective_coordination_number": 3.9, "oxygen_bond_angstrom": 1.999, "share_of_its_oxygens_on_Si": 0.43, "share_of_its_oxygens_on_Hf": 0.57}, "Th": {"effective_coordination_number": 5.44, "oxygen_bond_angstrom": 2.326, "share_of_its_oxygens_on_Si": 0.48, "share_of_its_oxygens_on_Hf": 0.52}}, "Si_O_Si_bridges": 40, "oxygens_on_one_Si": 16, "O_O_bonds": 0}, "structure_from_the_learned_potentials": {"cell_angstrom": [10.5, 10.5, 29.0], "elements": "Si Si O O O Si O Si Si O O Si O O Si O O O O O O Si O O Si Si Si Si O O O Si O O O O Si O Si O O O O O Si O O O Si O O Si O Si O O Si O O O Si O Si O O O O O Si O Si O Hf O Hf O O O O O O O O O Hf Hf Hf Hf O O O O O O O Hf Hf Hf O O O O O Hf Hf O O O O Hf O Hf O O O Hf O Hf Hf O Hf O O Hf O O O O Hf Hf Hf O Hf O O O O O Hf O Hf O O O Th O Th Th O O O Th O O O O O O Th O O O O Mg Th Mg", "tags": "1101001110111000010010110100001001100010000000110111110001011111001110111111111111212121212221121122212222212222121221221212122121211121211112221111111111111111111111", "positions_angstrom": [[10.052, 3.425, 12.288], [5.792, 7.505, 9.398], [6.332, 1.3, 5.027], [2.866, 2.505, 9.757], [5.314, 8.679, 8.234], [4.929, 1.329, 5.88], [3.534, 1.635, 11.979], [7.871, 2.856, 9.996], [3.413, 6.455, 14.232], [9.841, 3.925, 6.754], [6.402, 3.097, 10.641], [6.753, 10.333, 12.688], [7.323, 3.259, 13.423], [1.359, 10.039, 5.273], [8.41, 9.022, 7.221], [3.289, 8.158, 5.454], [5.456, 6.79, 6.25], [5.322, 0.372, 13.144], [3.045, 9.826, 7.466], [9.927, 9.384, 6.792], [4.468, 6.581, 9.866], [8.284, 3.799, 7.215], [1.67, 0.357, 10.803], [7.96, 0.452, 13.57], [10.483, 0.13, 5.918], [8.023, 6.897, 11.333], [7.74, 1.018, 5.801], [6.879, 6.454, 6.944], [4.402, 2.863, 5.96], [0.426, 1.409, 6.788], [9.701, 10.219, 10.677], [3.821, 6.833, 6.233], [3.861, 0.31, 5.19], [0.949, 3.677, 11.333], [10.278, 2.306, 13.396], [8.003, 7.577, 6.616], [0.567, 2.962, 7.18], [3.082, 6.84, 7.711], [0.605, 9.72, 11.293], [7.867, 2.301, 6.788], [8.279, 9.181, 8.813], [9.19, 0.723, 5.047], [6.716, 6.516, 8.564], [3.444, 5.372, 5.606], [4.472, 10.071, 8.24], [1.948, 3.514, 6.606], [10.261, 0.408, 15.383], [4.116, 0.118, 9.742], [2.856, 9.693, 5.836], [4.606, 2.755, 13.972], [8.08, 1.356, 9.35], [3.43, 5.785, 8.881], [6.766, 7.816, 10.646], [5.987, 8.012, 14.491], [8.104, 3.951, 8.807], [0.556, 2.949, 8.798], [3.469, 4.04, 6.556], [2.575, 6.034, 12.91], [7.447, 10.14, 6.583], [3.376, 7.446, 17.914], [4.052, 1.308, 13.488], [7.306, 7.178, 14.974], [1.618, 3.522, 9.871], [8.984, 3.034, 11.148], [3.98, 4.497, 8.061], [5.157, 0.792, 7.414], [2.132, 5.134, 9.692], [4.814, 7.199, 13.752], [3.073, 1.084, 10.538], [7.414, 4.981, 6.52], [8.278, 10.372, 9.971], [1.103, 8.279, 10.82], [4.376, 3.848, 19.748], [4.068, 5.18, 15.037], [7.754, 1.539, 19.688], [9.803, 0.11, 19.443], [5.636, 8.168, 20.256], [5.664, 5.507, 19.739], [9.305, 8.018, 20.347], [10.094, 7.454, 15.678], [9.728, 3.646, 16.025], [9.447, 2.51, 20.374], [2.442, 9.463, 23.965], [6.013, 2.6, 20.268], [2.44, 2.779, 22.439], [4.804, 3.56, 15.932], [5.94, 8.028, 22.445], [9.758, 0.175, 17.32], [4.19, 6.625, 21.959], [6.812, 4.209, 15.924], [9.442, 9.46, 23.97], [7.69, 9.147, 22.152], [2.44, 1.403, 23.912], [8.061, 9.892, 16.446], [0.798, 3.741, 18.869], [4.192, 0.114, 23.537], [0.594, 8.888, 19.663], [1.056, 3.541, 16.859], [2.441, 6.654, 23.914], [0.69, 9.147, 22.149], [0.693, 6.626, 21.958], [9.202, 6.289, 10.416], [0.69, 3.897, 22.146], [5.94, 2.78, 22.439], [7.692, 0.113, 23.538], [2.438, 4.212, 23.966], [7.689, 6.627, 21.959], [2.887, 0.695, 14.423], [4.189, 1.376, 21.955], [7.691, 5.363, 23.538], [0.693, 1.375, 21.954], [9.441, 2.779, 22.439], [9.172, 5.286, 19.966], [5.942, 4.208, 23.968], [5.959, 1.611, 16.023], [4.19, 5.363, 23.54], [7.692, 1.375, 21.955], [7.735, 6.575, 19.813], [0.691, 5.363, 23.537], [9.441, 6.65, 23.912], [0.667, 5.39, 20.004], [4.191, 3.897, 22.151], [2.679, 2.573, 20.317], [9.441, 8.029, 22.443], [6.427, 0.112, 19.029], [4.194, 9.15, 22.148], [9.441, 1.399, 23.908], [4.493, 3.549, 17.893], [2.442, 8.03, 22.442], [1.613, 7.361, 16.868], [0.692, 0.114, 23.535], [7.832, 6.745, 17.894], [4.09, 6.906, 19.654], [0.676, 9.159, 17.642], [5.94, 9.457, 23.973], [2.735, 2.831, 16.097], [9.441, 4.21, 23.966], [2.593, 8.221, 20.384], [6.09, 10.407, 16.951], [2.556, 7.479, 15.142], [0.789, 1.777, 19.716], [5.942, 1.397, 23.906], [7.691, 3.897, 22.149], [5.938, 6.648, 23.914], [0.619, 6.317, 11.673], [1.916, 0.048, 19.836], [4.153, 10.343, 19.896], [9.134, 8.951, 14.331], [1.232, 5.454, 16.71], [0.766, 6.955, 18.884], [9.927, 4.889, 12.958], [5.751, 4.204, 12.406], [2.865, 5.28, 19.966], [6.753, 8.815, 13.271], [7.095, 10.345, 11.114], [5.5, 9.005, 15.662], [7.092, 5.785, 12.067], [0.45, 9.748, 12.917], [8.161, 2.244, 15.108], [8.39, 1.702, 17.796], [0.938, 1.478, 17.64], [4.088, 0.123, 17.709], [8.999, 7.695, 12.419], [2.73, 0.913, 16.495], [8.559, 5.75, 16.139], [0.964, 0.859, 13.875]]}, "structure_after_r2SCAN": {"cell_angstrom": [10.5, 10.5, 29.0], "elements": "Si Si O O O Si O Si Si O O Si O O Si O O O O O O Si O O Si Si Si Si O O O Si O O O O Si O Si O O O O O Si O O O Si O O Si O Si O O Si O O O Si O Si O O O O O Si O Si O Hf O Hf O O O O O O O O O Hf Hf Hf Hf O O O O O O O Hf Hf Hf O O O O O Hf Hf O O O O Hf O Hf O O O Hf O Hf Hf O Hf O O Hf O O O O Hf Hf Hf O Hf O O O O O Hf O Hf O O O Th O Th Th O O O Th O O O O O O Th O O O O Mg Th Mg", "tags": "1101001110111000010010110100001001100010000000110111110001011111001110111111111111212121212221121122212222212222121221221212122121211121211112221111111111111111111111", "positions_angstrom": [[10.053, 3.38, 12.301], [5.798, 7.502, 9.399], [6.332, 1.3, 5.027], [2.868, 2.504, 9.8], [5.314, 8.679, 8.234], [4.929, 1.329, 5.88], [3.446, 1.508, 12.013], [7.88, 2.846, 9.992], [3.512, 6.243, 14.187], [9.841, 3.925, 6.754], [6.406, 3.046, 10.63], [6.732, 10.188, 12.632], [7.41, 3.183, 13.37], [1.359, 10.039, 5.273], [8.41, 9.022, 7.221], [3.289, 8.158, 5.454], [5.456, 6.79, 6.25], [5.284, 0.182, 13.081], [3.045, 9.826, 7.466], [9.927, 9.384, 6.792], [4.473, 6.579, 9.857], [8.284, 3.799, 7.215], [1.625, 0.318, 10.673], [7.952, 0.317, 13.494], [10.483, 0.13, 5.918], [8.068, 6.812, 11.267], [7.74, 1.018, 5.801], [6.879, 6.454, 6.944], [4.402, 2.863, 5.96], [0.426, 1.409, 6.788], [9.663, 10.15, 10.727], [3.821, 6.833, 6.233], [3.861, 0.31, 5.19], [0.937, 3.68, 11.338], [10.305, 2.195, 13.333], [8.003, 7.577, 6.616], [0.567, 2.962, 7.18], [3.082, 6.84, 7.711], [0.617, 9.66, 11.228], [7.867, 2.301, 6.788], [8.279, 9.181, 8.813], [9.19, 0.723, 5.047], [6.716, 6.516, 8.564], [3.444, 5.372, 5.606], [4.472, 10.071, 8.24], [1.948, 3.514, 6.606], [10.306, 0.255, 15.329], [4.118, 0.11, 9.742], [2.856, 9.693, 5.836], [4.688, 2.57, 13.967], [8.124, 1.346, 9.359], [3.429, 5.786, 8.879], [6.808, 7.764, 10.634], [6.085, 7.806, 14.43], [8.104, 3.951, 8.807], [0.556, 2.949, 8.798], [3.469, 4.04, 6.556], [2.661, 5.854, 12.87], [7.447, 10.14, 6.583], [3.461, 7.126, 17.843], [4.065, 1.161, 13.473], [7.426, 7.008, 14.902], [1.611, 3.514, 9.879], [8.996, 3.044, 11.137], [3.98, 4.497, 8.061], [5.157, 0.792, 7.414], [2.144, 5.116, 9.694], [4.93, 6.954, 13.696], [3.043, 1.047, 10.522], [7.414, 4.981, 6.52], [8.275, 10.356, 9.969], [1.109, 8.219, 10.74], [4.558, 3.589, 19.715], [4.162, 4.98, 15.009], [7.927, 1.243, 19.638], [9.907, -0.15, 19.39], [5.77, 7.911, 20.197], [5.833, 5.251, 19.664], [9.47, 7.751, 20.306], [10.225, 7.354, 15.513], [9.798, 3.37, 15.975], [9.605, 2.241, 20.327], [2.606, 9.181, 23.916], [6.164, 2.32, 20.24], [2.604, 2.496, 22.391], [4.946, 3.377, 15.913], [6.103, 7.745, 22.396], [9.854, -0.061, 17.264], [4.354, 6.342, 21.91], [6.924, 3.995, 15.868], [9.606, 9.177, 23.921], [7.854, 8.864, 22.104], [2.603, 1.12, 23.863], [8.135, 9.704, 16.385], [0.967, 3.506, 18.836], [4.356, -0.169, 23.488], [0.731, 8.633, 19.609], [1.111, 3.336, 16.824], [2.604, 6.371, 23.866], [0.854, 8.864, 22.1], [0.857, 6.343, 21.909], [9.267, 6.198, 10.375], [0.854, 3.614, 22.098], [6.104, 2.497, 22.391], [7.855, -0.17, 23.489], [2.602, 3.929, 23.917], [7.853, 6.344, 21.91], [2.925, 0.553, 14.443], [4.353, 1.093, 21.907], [7.855, 5.08, 23.489], [0.857, 1.092, 21.905], [9.605, 2.496, 22.39], [9.362, 5.008, 20.028], [6.106, 3.925, 23.92], [6.028, 1.391, 15.978], [4.354, 5.08, 23.492], [7.856, 1.092, 21.906], [7.911, 6.255, 19.732], [0.855, 5.08, 23.488], [9.605, 6.367, 23.864], [0.837, 5.146, 19.987], [4.355, 3.615, 22.103], [2.842, 2.288, 20.266], [9.605, 7.746, 22.395], [6.523, -0.134, 18.96], [4.358, 8.867, 22.099], [9.604, 1.116, 23.859], [4.666, 3.259, 17.871], [2.606, 7.747, 22.394], [1.67, 7.136, 16.807], [0.855, -0.169, 23.487], [8.162, 6.37, 17.828], [4.228, 6.65, 19.577], [0.772, 8.909, 17.583], [6.104, 9.174, 23.925], [2.824, 2.692, 16.116], [9.605, 3.927, 23.918], [2.746, 7.957, 20.337], [6.161, 10.179, 16.888], [2.668, 7.252, 15.117], [0.944, 1.529, 19.659], [6.106, 1.115, 23.858], [7.855, 3.615, 22.101], [6.102, 6.366, 23.866], [0.639, 6.283, 11.689], [2.051, -0.213, 19.741], [4.302, 10.138, 19.844], [9.188, 8.86, 14.239], [1.04, 5.276, 16.62], [0.926, 6.705, 18.854], [9.949, 4.825, 13.035], [5.803, 4.141, 12.428], [3.039, 5.015, 19.93], [6.785, 8.669, 13.216], [7.048, 10.287, 11.058], [5.569, 8.771, 15.611], [7.165, 5.7, 12.013], [0.537, 9.661, 12.861], [8.176, 2.065, 15.044], [8.512, 1.464, 17.767], [1.022, 1.252, 17.582], [4.184, -0.099, 17.66], [9.057, 7.602, 12.354], [2.814, 0.748, 16.484], [8.815, 5.542, 15.92], [1.013, 0.775, 13.842]]}, "run_times": ["melt and quench of 2 cells with the learned potential PET-MAD, 64 runs (166 atoms): 3,061 to 6,061 s each on 4 vCPUs (AMD EPYC, Intel Xeon).", "r²SCAN relaxation, 127 runs (166 atoms): 162 to 914 s each on 16 vCPUs (AMD EPYC, Intel Xeon).", "HSE06 single point, 4 runs (166 atoms): 492 to 948 s each on 16 vCPUs (AMD EPYC, Intel Xeon)."]}